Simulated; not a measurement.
{"guest": "Ti", "face": "Cu(110)", "about": "Ti in place of Cu, from the face inwards. That bears on whether it gathers at the face of a growing film of Cu, or is buried in it.", "method": "Plane-wave PAW DFT in VASP 6.6.1, with its usual datasets at 450 eV. rev-vdW-DF2 made the structures, from the proposals of the learned potential PET-MAD. RPBE, BEEF-vdW and r²SCAN+rVV10 are single points on those, with all lengths scaled to each one's own lattice. The face is an ideal one, in a small cell with no other defect, and energies are electronic unless they say otherwise. The slab is Cu54, 10.1 Å thick with its lowest 18 atoms held, in a cell of 0.55 nm² by 23.7 Å. Its k-mesh is 3×3 for structures and 7×7 for energies, which are extrapolated from a Gaussian smearing of 0.2 eV, and have a dipole correction. The slab's runs have no spin, and each state was tested for a magnet from one start in rev-vdW-DF2. Against rev-vdW-DF2's, lengths are +2.0% in RPBE, +1.6% in BEEF-vdW, -1.0% in r²SCAN+rVV10. The guest is counted from solid Ti, and the atom that it replaces from solid Cu.", "search": "One Cu atom was replaced in each of 4 of its planes. At each site, PET-MAD relaxed 32 starts up to 1.5 Å off the site, and DFT the lowest one or two that stayed within 2.4 Å of it and left the other atoms on theirs. Any structure in which whole planes of the film had slid was set aside, even if lower, since these values are for the unfaulted film. The guest may be lower between the atoms, on top of the face, or where a neighbour has filled the site, none of which is sought here, and nor is any barrier.", "known_errors": ["Our check against measurements, mostly quoted ones, had only lone atoms in pure metals, with no halogen and only two on a lattice site. It added the interstitials' zero-point energies. For the deepest H's energy against the enthalpy of solution in the bulk, in 14 cases (H), rev-vdW-DF2 was off by a mean 0.11 eV (24% of their mean size), and by 21% in the changes between them, which met our mark. The first figure is 42% in RPBE, 52% in BEEF-vdW and 23% in r²SCAN+rVV10. For the face's state against the deepest, beside the enthalpy of segregation, in 15 cases (C, S, Si and H), rev-vdW-DF2 was off by a mean 0.29 eV (23% of their mean size), and by 56% in the changes between them, which missed our mark. The first figure is 25% in RPBE, 25% in BEEF-vdW and 30% in r²SCAN+rVV10. Those on a lattice site were off by 0.70 eV (50%) and 0.75 eV (79%), against measurements that we had marked beforehand as weak.", "In random samples, the differences between a case's states and tops moved by a mean 0.01 eV (1% of their mean size) and at most 0.10 eV, in 174 cases, with two more k-points each way in rev-vdW-DF2. Lone atoms' formation energies then moved by a mean 0.01 eV (1% of their mean size) and at most 0.14 eV, in 171 cases. The Bader charges' grid wasn't tested.", "Our DFT code, a second code with its own datasets, differed on the energies between states and tops by a mean 0.02 eV (1% of their mean size) and at most 0.14 eV, in 122 cases, and in r²SCAN+rVV10 by a mean 0.02 eV (1% of their mean size) and at most 0.15 eV, in 122 cases. It didn't repeat the formation energies.", "On lattice sites, a larger slab moved those differences in rev-vdW-DF2 by a mean 0.11 eV (13% of their mean size) and at most 0.53 eV, in 18 cases, and the formation energies by a mean 0.09 eV (5% of their mean size) and at most 0.59 eV, in 20 cases.", "Between the atoms, a larger slab moved those differences in rev-vdW-DF2 by a mean 0.08 eV (4% of their mean size) and at most 0.37 eV, in 9 cases, and the formation energies by a mean 0.05 eV (4% of their mean size) and at most 0.20 eV, in 9 cases.", "With three times the starts, on the same potential, 1 of 119 states and 1 of 15 tops were new or over 0.05 eV lower."], "sites": [{"site_under_the_outermost_atoms_Å": 0.0, "the_guest_lies": "in the site", "formation_energy_eV": {"rev-vdW-DF2": 0.61, "RPBE": 0.75, "BEEF-vdW": 0.83, "r²SCAN+rVV10": 0.58, "range": "0.25 eV, 36% of their mean size", "signs": "agree"}, "energy_over_that_at_3.7_Å_eV": {"rev-vdW-DF2": 0.4, "RPBE": 0.49, "BEEF-vdW": 0.53, "r²SCAN+rVV10": 0.26, "range": "0.27 eV, 64% of their mean size", "signs": "agree"}, "in_rev-vdW-DF2": {"move_off_the_site_Å": 0.16, "height_over_the_clean_face's_outermost_atoms_Å": 0.16, "nearest_neighbours_Å": {"Cu": [2.57, 2.57, 2.57, 2.57, 2.59, 2.59, 2.59]}, "bader_charge_e": 1.1, "largest_move_of_a_film_atom_Å": 0.05, "it_and_its_neighbours_Å": "Ti 0.00 0.00 0.16; Cu -1.28 -1.81 -1.14; Cu 1.28 1.81 -1.14; Cu 2.13 -0.61 -1.14; Cu -2.13 0.61 -1.14; Cu 0.00 0.00 -2.42; Cu 0.86 -2.43 0.00; Cu -0.86 2.44 0.00"}}, {"site_under_the_outermost_atoms_Å": 1.2, "the_guest_lies": "in the site", "formation_energy_eV": {"rev-vdW-DF2": 0.13, "RPBE": 0.21, "BEEF-vdW": 0.28, "r²SCAN+rVV10": 0.2, "range": "0.15 eV, 73% of their mean size", "signs": "agree"}, "energy_over_that_at_3.7_Å_eV": {"rev-vdW-DF2": -0.08, "RPBE": -0.05, "BEEF-vdW": -0.02, "r²SCAN+rVV10": -0.12, "range": "0.10 eV, of values near zero", "signs": "too near zero to tell"}, "in_rev-vdW-DF2": {"move_off_the_site_Å": 0.1, "height_over_the_clean_face's_outermost_atoms_Å": -1.06, "nearest_neighbours_Å": {"Cu": [2.55, 2.55, 2.56, 2.56, 2.56, 2.56, 2.63, 2.63, 2.63, 2.63, 2.67]}, "bader_charge_e": 1.21, "largest_move_of_a_film_atom_Å": 0.12, "it_and_its_neighbours_Å": "Ti 0.00 0.00 -1.06; Cu 1.34 1.84 0.09; Cu -1.34 -1.84 0.09; Cu -2.20 0.59 0.10; Cu 2.20 -0.60 0.10; Cu -0.86 2.41 -1.08; Cu 0.86 -2.41 -1.08; Cu 2.14 -0.61 -2.46; Cu -2.14 0.61 -2.46; Cu -1.27 -1.82 -2.48; Cu 1.27 1.82 -2.48; Cu 0.00 0.00 -3.73"}}, {"site_under_the_outermost_atoms_Å": 2.5, "the_guest_lies": "in the site", "formation_energy_eV": {"rev-vdW-DF2": -0.03, "RPBE": -0.01, "BEEF-vdW": 0.06, "r²SCAN+rVV10": 0.04, "range": "0.09 eV, of values near zero", "signs": "too near zero to tell"}, "energy_over_that_at_3.7_Å_eV": {"rev-vdW-DF2": -0.25, "RPBE": -0.27, "BEEF-vdW": -0.24, "r²SCAN+rVV10": -0.28, "range": "0.04 eV, 15% of their mean size", "signs": "agree"}, "in_rev-vdW-DF2": {"move_off_the_site_Å": 0.08, "height_over_the_clean_face's_outermost_atoms_Å": -2.39, "nearest_neighbours_Å": {"Cu": [2.48, 2.57, 2.57, 2.58, 2.58, 2.59, 2.59, 2.61, 2.61, 2.61, 2.61, 2.63]}, "bader_charge_e": 1.23, "largest_move_of_a_film_atom_Å": 0.09, "it_and_its_neighbours_Å": "Ti 0.00 0.00 -2.39; Cu 0.00 0.00 0.09; Cu -0.86 2.42 -2.47; Cu 0.86 -2.42 -2.47; Cu 1.30 1.83 -1.11; Cu -1.30 -1.83 -1.11; Cu 2.16 -0.60 -1.10; Cu -2.16 0.60 -1.10; Cu 2.15 -0.61 -3.74; Cu -2.15 0.61 -3.74; Cu 1.29 1.83 -3.74; Cu -1.29 -1.83 -3.74; Cu 0.00 0.00 -5.02"}}, {"site_under_the_outermost_atoms_Å": 3.7, "the_guest_lies": "in the site", "formation_energy_eV": {"rev-vdW-DF2": 0.21, "RPBE": 0.26, "BEEF-vdW": 0.3, "r²SCAN+rVV10": 0.33, "range": "0.12 eV, 44% of their mean size", "signs": "agree"}, "in_rev-vdW-DF2": {"move_off_the_site_Å": 0.04, "height_over_the_clean_face's_outermost_atoms_Å": -3.7, "nearest_neighbours_Å": {"Cu": [2.57, 2.57, 2.59, 2.59, 2.59, 2.59, 2.59, 2.59, 2.6, 2.6, 2.6, 2.63]}, "bader_charge_e": 1.23, "largest_move_of_a_film_atom_Å": 0.1, "it_and_its_neighbours_Å": "Ti 0.00 0.00 -3.70; Cu -0.86 2.42 -3.71; Cu 0.86 -2.42 -3.71; Cu -2.16 0.61 -2.41; Cu 2.16 -0.61 -2.41; Cu -1.29 -1.83 -5.01; Cu 1.29 1.83 -5.01; Cu 1.30 1.83 -2.40; Cu -1.30 -1.84 -2.40; Cu 2.16 -0.61 -5.01; Cu -2.16 0.61 -5.01; Cu 0.00 0.00 -6.30; Cu 0.00 0.00 -1.07"}}], "run_times": ["rev-vdW-DF2 single points on a crystal at several volumes in VASP, 2 runs (1 to 2 atoms): 406 to 539 s each on 16 vCPUs (AMD EPYC).", "RPBE single points on a crystal at several volumes in VASP, 2 runs (1 to 2 atoms): 24 to 63 s each on 16 vCPUs (AMD EPYC).", "BEEF-vdW single points on a crystal at several volumes in VASP, 2 runs (1 to 2 atoms): 333 to 542 s each on 16 vCPUs (AMD EPYC).", "r²SCAN+rVV10 single points on a crystal at several volumes in VASP, 2 runs (1 to 2 atoms): 81 to 160 s each on 16 vCPUs (AMD EPYC).", "a search with the learned potential PET-MAD, 5 runs (54 atoms): 49 to 58 s each on 16 vCPUs (AMD EPYC, Intel Xeon).", "rev-vdW-DF2 relaxation of a slab in VASP, with the learned potential PET-MAD choosing the steps, 6 runs (54 atoms): 441 to 2,670 s each on 16 vCPUs (AMD EPYC, Intel Xeon).", "rev-vdW-DF2 single point on a slab in VASP, with Bader's charges by critic2, 5 runs (54 atoms): 1,093 to 1,828 s each on 16 vCPUs (AMD EPYC, Intel Xeon).", "RPBE, BEEF-vdW and r²SCAN+rVV10 single points on a slab in VASP, 5 runs (54 atoms): 4,785 to 11,816 s each on 16 vCPUs (AMD EPYC, Intel Xeon).", "rev-vdW-DF2 test for spin in VASP, 5 runs (54 atoms): 1,312 to 4,864 s each on 16 vCPUs (AMD EPYC, Intel Xeon)."]}